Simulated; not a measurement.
{"formula": "Hf4CoC2", "space_group": "Cmcm", "property": "relaxed structure and formation energy", "method": {"name": "r²SCAN", "program": "dft", "known_error": "On magnetic metals in our tests, it missed measured formation enthalpies by 0.08 eV per atom and volumes by 2% on average. Its competing phases and elements may have used any of our builds. Put on one zero, their energies agreed within 0.13 meV per atom in nine of ten, but about one magnetic run in fifty ended in another state."}, "notes": ["A learned potential took the relaxation's first steps, and DFT finished it. No distortion of lower symmetry was looked for, except any that an order of spins or orbitals brings, so the crystal may be unstable against one.", "The values with spin–orbit coupling rest on a further run, with no atom moved and the spins started along c. All the others leave it out.", "The hull is built from a list of measured and predicted phases of these elements, in the same method. Most of those were relaxed by a learned potential and then loosely by DFT, which in a few left the potential's cell as it was.", "In our tests the cohesive energies of 22 transition metals missed by 0.4 eV per atom on average, and a compound carries its elements' errors in proportion.", "The states at the Fermi level are averaged over about 0.1 eV.", "A label such as Hf1 counts that element's sites, in the structure's order.", "Our list of phases has no other structure of this formula, so none was compared.", "r²SCAN puts the magnetic metals Cr, Fe and Co too low in energy beside many of their compounds, so one that has been made can seem unstable, most of all where that element is among its competing phases. In our tests, the formation energies of CoSb, Co₂P, Zr₂Co, HfCo₂, FeGe, FeSi and Cr₃Si lay about 0.1 to 0.2 eV per atom above measured ones, but those of Pt's alloys with Cr or Fe (CrPt₃, FePt, FePt₃ and Fe₃Pt) lay about as far below.", "r²SCAN can give a metal moments that are too large, or that the real one lacks, and can choose the wrong order."], "structure": {"cell": {"a": 3.276, "b": 10.962, "c": 11.709}, "sites": [["Hf", "4a", 0, 0, 0], ["Hf", "4c", 0, 0.4389, 0.25], ["Hf", "8f", 0, 0.2705, 0.6116], ["Co", "4c", 0, 0.112, 0.25], ["C", "8f", 0, 0.3648, 0.0599]], "relaxed_in": "r²SCAN", "before_relaxation": {"source": "a calculated one from the Alexandria database", "space_group": "Cmcm", "cell": {"a": 3.289, "b": 10.964, "c": 11.743}, "sites": [["Hf", "4a", 0, 0, 0], ["Hf", "4c", 0, 0.4392, 0.25], ["Hf", "8f", 0, 0.2711, 0.6112], ["Co", "4c", 0, 0.1121, 0.25], ["C", "8f", 0, 0.3651, 0.0608]]}}, "values": {"formation_energy_eV_per_atom": -0.703, "energy_above_hull_meV_per_atom": 79, "cohesive_energy_eV_per_atom": 7.19, "band_gap_eV": 0.0, "states_at_fermi_level_per_eV_per_atom": 0.35, "unenhanced_sommerfeld_coefficient_mJ_per_K2_per_mol_of_atoms": 0.82, "density_g_per_cm3": 12.59, "volume_Å3_per_atom": 15.02, "magnetic_order": "antiferromagnetic", "kind_of_order_is_decided_in_this_method": true, "net_moment_μB_per_formula_unit": 0.0, "formation_energy_with_spin_orbit_eV_per_atom": -0.709, "band_gap_with_spin_orbit_eV": 0.0, "states_at_fermi_level_with_spin_orbit_per_eV_per_atom": 0.35, "dimensions_of_bonding": 3, "is_polar": false, "nearest_neighbours_Å": {"Hf–C": 2.26, "Hf–Co": 2.51}, "neighbours": {"Hf1": "4 C at 2.32 Å, 2 Co at 3.17 Å and 12 Hf at 3.24 to 3.42 Å", "Hf2": "2 C at 2.37 Å, 2 Co at 2.51 Å and 10 Hf (4 at 3.25, 2 at 3.28 and 4 at 3.42 Å)", "Hf3": "3 C (1 at 2.26 and 2 at 2.29 Å), 2 Co at 2.64 Å and 10 Hf at 3.12 to 3.28 Å", "Co": "8 Hf (2 at 2.51, 4 at 2.64 and 2 at 3.17 Å)", "C": "6 Hf at 2.26 to 2.37 Å [CHf₆ octahedron, angles 86 to 94°]"}, "shortest_distances_of_other_pairs_Å": {"Co–Co": 3.28}, "lowest_mixture_of_other_formulas": [{"formula": "Hf3C2", "space_group": "Fddd", "share_of_atoms": 0.714, "formation_energy_eV_per_atom": -0.929, "structure_is_from": "Alexandria"}, {"formula": "HfCo", "space_group": "Pm-3m", "share_of_atoms": 0.286, "formation_energy_eV_per_atom": -0.412, "structure_is_from": "the Materials Project"}], "energy_above_that_mixture_meV_per_atom": 79}, "notes_on_the_results": {"notes": ["Through its 4 C, Hf1 shares edges with 4 Hf, and corners with 12 Hf (Hf–C–Hf 91 to 178°). Through its 2 C, Hf2 shares corners with 10 Hf (Hf–C–Hf 89 to 173°). Through its 3 C, Hf3 shares edges with 3 Hf, and corners with 9 Hf (Hf–C–Hf 89 to 178°). That count leaves out Co.", "The formation energy is relative to hcp Hf, ferromagnetic fcc Co (lower in r²SCAN than its usual form) and graphite."]}, "run_times": {"relaxation_and_ground_state": ["The learned potential PET-OMat, first guess at the structure, which DFT may not use (14 atoms): 8 s on 4 vCPUs (Intel Xeon).", "r²SCAN single point, 2 runs (14 atoms): 28 s (225 k-points, light settings) and 30 s (48 k-points, spin-polarised) on 4 vCPUs (Intel Xeon).", "r²SCAN single point, 14 runs (spin-polarised): from 11 s (14 atoms, 225 k-points, light settings) to 2.8 min (28 atoms, 240 k-points) on 16 vCPUs, summing to 15 min.", "r²SCAN relaxation (14 atoms, 192 k-points, spin-polarised, 5 steps): 61 s on 16 vCPUs (Intel Xeon).", "r²SCAN single point with band energies (28 atoms, 240 k-points, bands at 120 k-points, spin-polarised): 83 s on 16 vCPUs (AMD EPYC).", "r²SCAN single point with density of states (28 atoms, 48 k-points, 384-point k-mesh for the density of states, spin-polarised): 59 s on 16 vCPUs (Intel Xeon).", "r²SCAN+SOC single point with density of states (28 atoms, 48 k-points, 384-point k-mesh for the density of states): 6.8 min on 16 vCPUs (Intel Xeon).", "Together these used 6.8 vCPU-hours."]}}